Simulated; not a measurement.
{"formula": "Na2LaCeTi4O12", "space_group": "C2", "property": "orbital make-up of the electronic states", "method": {"name": "r²SCAN+U (U = 1 eV on Ce and 1.4 eV on Ti), with Löwdin's projections of the states", "program": "dft", "known_error": "We haven't tested it with a U on an f shell, and without a U another choice of orbitals often changes a share by 10 to 60% of itself, and typically moves a centre by 0.1 eV, or by 0.3 for an early metal's d and 0.7 for a metal's p."}, "notes": ["The DFT code projects the states on free atoms' orbitals, made orthogonal by Löwdin's method, and our own script averages over energy, so counts and shares are approximate.", "A shell's centre is the mean energy of the middle 80% of its filled states, over all its element's atoms, and its marks are the means around their 10% and 90% points. Its count includes its share of the bonds, so a formally empty shell has one too.", "What a shell has below the lowest energy that is counted, as in the 2s bands of N, O and F, is left out, so its count can be short.", "Energies are from the valence-band top, and states are counted down to −12 eV. A shell may have gaps between its marks, so its centre is a mean and needn't be a level. Weight in a distant band can pull a mark far out, and the centre too.", "The U lowers the filled states of the shell that it acts on and raises the empty ones, so these figures depend on its size.", "The shares of the highest filled and the lowest empty state are means over any states that are degenerate with them. Those within 0.3 eV can differ, since a flatter band nearby can outweigh that state.", "The rest of the states lies in shells that aren't named, such as most elements' outer s, or in no orbital, as between the atoms. Most metals' empty p shells aren't projected on, so their neighbours' counts and shares take in part of that weight.", "The d shells of La and Ce are wide enough to take in part of the neighbours' states, so their weight in the filled states can be too high.", "The f shell of La is empty in the free atom, so its count is mixed in from other states, and its weight in the filled states depends much on the projection.", "These states are calculated without spin–orbit coupling, which would split Ce 4f.", "The remaining notes are on the crystal's structure and ground state.", "In our tests on UO₂, CeO₂ and CeF₃, the gap in r²SCAN+U was about 1 to 3 eV too narrow (against the measured gaps in Chen and Kaltsoyannis, J. Phys. Chem. C 126, 11426, 2022; Lukens et al., Chemical Science, 2023; and Itoh et al., Journal of Luminescence, 2009).", "r²SCAN+U can choose the wrong magnetic order, or give one to a crystal that really has none."], "caution": "The crystal's structure or ground state is in some doubt; see the notes after the results.", "values": {"filled_shells": {"La 5d": {"electrons_per_atom": 1.1, "centre_eV": -4.64, "lower_mark_eV": -5.9, "upper_mark_eV": -2.9}, "La 4f": {"electrons_per_atom": 0.2, "centre_eV": -3.62, "lower_mark_eV": -5.3, "upper_mark_eV": -2.4}, "Ce 5d": {"electrons_per_atom": 1.2, "centre_eV": -4.68, "lower_mark_eV": -6.0, "upper_mark_eV": -2.9}, "Ce 4f": {"electrons_per_atom": 1.2, "centre_eV": -0.39, "lower_mark_eV": -3.6, "upper_mark_eV": 0.0}, "Ti 3d": {"electrons_per_atom": 1.9, "centre_eV": -5.06, "lower_mark_eV": -6.1, "upper_mark_eV": -3.3}, "O 2p": {"electrons_per_atom": 4.9, "centre_eV": -4.02, "lower_mark_eV": -5.9, "upper_mark_eV": -2.3}}, "shares_within_0.3_eV_of_the_valence_band_top_percent": {"Ce 4f": 93, "Ti 3d": 3, "O 2p": 3}, "shares_within_0.3_eV_of_the_conduction_band_bottom_percent": {"Ti 3d": 91, "O 2p": 4, "Ce 4f": 2, "Ce 5d": 1, "La 4f": 1, "La 5d": 1, "the rest": 1}, "shares_of_the_highest_filled_state_percent": {"Ce 4f": 97, "O 2p": 2, "Ti 3d": 1}, "shares_of_the_lowest_empty_state_percent": {"Ti 3d": 91, "O 2p": 3, "Ce 5d": 2, "La 5d": 2, "Ce 4f": 1, "the rest": 1}, "other_spins_edge_below_the_valence_band_top_eV": 1.88, "other_spins_edge_above_the_conduction_band_bottom_eV": 0.03, "top_and_bottom_have_opposite_spins": false}, "structure": {"cell": {"a": 9.425, "b": 5.464, "c": 9.463, "beta": 109.56}, "sites": [["Na", "4c", 0.2502, 0, 0.2487], ["La", "2a", 0, 0.5007, 0], ["Ce", "2b", 0, -0.0004, 0.5], ["Ti", "4c", 0.1257, 0.0009, 0.8744], ["Ti", "4c", 0.1267, 0.4992, 0.3764], ["O", "2a", 0, 0.9442, 0], ["O", "2b", 0, 0.4368, 0.5], ["O", "4c", 0, 0.28, 0.7789], ["O", "4c", -0.0002, 0.7803, 0.7191], ["O", "4c", 0.2492, 0.0568, 0.7487], ["O", "4c", 0.2497, 0.7199, 0.5293], ["O", "4c", 0.2494, 0.7234, 0.9725]], "relaxed_in": "r²SCAN+U (U = 1 eV on Ce and 1.4 eV on Ti)", "starting_structure": "a calculated one from the Materials Project"}, "ground_state": {"method": "r²SCAN+U", "program": "dft", "energy_above_hull_meV_per_atom": 14, "magnetic_order": "ferromagnetic", "kind_of_order_is_decided_in_this_method": false}, "notes_on_the_results": {"notes": ["The remaining notes are on the crystal's structure and ground state.", "The magnetic order is undecided, since the lowest states are too close to rank with confidence.", "The electrons with a U may settle in several states, and this is the lowest that a search found in this cell."]}, "run_times": {"this_property": ["r²SCAN+U single point with density of states (20 atoms, 7×7×7 k-mesh, 13×13×13 k-mesh for the density of states, spin-polarised): 3.8 min on 16 vCPUs (AMD EPYC)."]}}